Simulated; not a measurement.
{"formula": "CaMg2I6", "space_group": "C2/m", "property": "Bader charges", "method": {"name": "r²SCAN+rVV10, with Bader's analysis of the density", "program": "our DFT code", "known_error": "In our tests on over 100 crystals, our DFT code's and VASP's mean charges of an element differed by 0.01 e in the median, and by about 0.3 e at most, in perchlorates, where our DFT code's match a calculation with all the electrons."}, "notes": ["Sites are numbered by element in the order of the structure's list, and are given only where an element's atoms differ by 0.05 e or more.", "A Bader charge is not an oxidation state: in a salt it's usually smaller, and in an alloy it also counts how the atoms share the space.", "Our own script averages the atoms' charges, and gives any maximum of the density on a bond between two like atoms of a non-metal or metalloid to those atoms.", "The values leave out spin–orbit coupling.", "The remaining notes are on the crystal's structure and ground state.", "The gap of a halide in r²SCAN+rVV10 is typically 25 to 35% too narrow, by our tests.", "With spin–orbit coupling a gap in r²SCAN+rVV10 is usually too narrow, so it needn't be nearer the real one than the gap without."], "caution": "The crystal's structure or ground state is in some doubt; see the notes after the results.", "structure": {"cell": {"a": 15.767, "b": 4.245, "c": 10.141, "beta": 105.09}, "sites": [["Ca", "2a", 0, 0, 0], ["Mg", "4i", 0.3315, 0, 0.6624], ["I", "4i", 0.0357, 0, 0.3161], ["I", "4i", 0.3017, 0, 0.3656], ["I", "4i", 0.3533, 0, 0.9594]], "relaxed_in": "r²SCAN+rVV10", "starting_structure": "a calculated one from the Alexandria database"}, "values": {"mean_charges_e": {"Ca": 1.5, "Mg": 1.68, "I": -0.81}, "charges_of_unlike_sites_e": {"I1": -0.81, "I2": -0.84, "I3": -0.78}, "mean_basin_volumes_Å3": {"Ca": 14.1, "Mg": 6.6, "I": 49.8}}, "ground_state": {"method": "r²SCAN+rVV10", "program": "our DFT code", "energy_above_hull_meV_per_atom": 11, "magnetic_order": "none"}, "notes_on_the_results": {"notes": ["The remaining notes are on the crystal's structure and ground state.", "Learned potentials relaxed some other structures of this formula and put them higher, and DFT didn't calculate them, so one may still be lower."]}, "run_times": {"this_property": ["Our DFT code, r²SCAN+rVV10 single point with Bader charges (9 atoms, 120 k-points): 45 s on 4 vCPUs (Intel Xeon)."]}}